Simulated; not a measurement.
{"formula": "ZrCo", "space_group": "Cmcm", "property": "magnetic ordering temperature, exchange couplings and magnons", "method": {"name": "r²SCAN linear response, with a classical Monte Carlo", "program": "The DFT code and UppASD 6.0.2"}, "notes": ["The spins are turned slightly, with all the electrons free to relax, and the energy is mapped on E = −Σ J e·e over pairs of unit vectors, so a positive J favours parallel spins.", "The Curie–Weiss temperature is much rougher than an ordering temperature, and can have the wrong sign where couplings compete.", "A coupling's neighbours are the number of such pairs that an atom of its first site has, on average.", "The remaining notes are on the crystal's structure and ground state.", "r²SCAN puts the magnetic metals Cr, Fe and Co too low in energy beside many of their compounds, so one that has been made can seem unstable, most of all where that element is among its competing phases.", "r²SCAN can give a metal moments that are too large, or that the real one lacks, and can choose the wrong order."], "caution": "Some of these results are doubtful; see the notes after them.", "structure": {"cell": {"a": 3.256, "b": 9.515, "c": 4.234}, "sites": [["Zr", "4c", 0, 0.1399, 0.25], ["Co", "4c", 0, 0.4159, 0.25]], "relaxed_in": "r²SCAN", "starting_structure": "a guess, made by putting other elements into a known structure and scaling its cell"}, "values": {"neel_temperature_K": 287, "mean_field_temperature_K": 430, "curie_weiss_temperature_K": 1.2, "model_keeps_the_order": true, "magnon_bandwidth_meV": 681, "fastest_magnon_speed_km_per_s": 140, "mean_spins_with_what_they_induce_μB": {"Co": 0.53}, "chief_couplings": [{"pair": "Co–Co", "distance_Å": 2.65, "neighbours": 2, "spins": "parallel", "J_meV": 4.9}, {"pair": "Co–Co", "distance_Å": 3.26, "neighbours": 2, "spins": "parallel", "J_meV": 28.0}, {"pair": "Co–Co", "distance_Å": 4.14, "neighbours": 4, "spins": "opposed", "J_meV": -8.1}, {"pair": "Co–Co", "distance_Å": 4.2, "neighbours": 4, "spins": "parallel", "J_meV": -3.5}, {"pair": "Co–Co", "distance_Å": 4.23, "neighbours": 2, "spins": "parallel", "J_meV": 4.7}, {"pair": "Co–Co", "distance_Å": 5.34, "neighbours": 4, "spins": "parallel", "J_meV": -3.5}, {"pair": "Co–Co", "distance_Å": 6.51, "neighbours": 2, "spins": "parallel", "J_meV": 5.6}]}, "ground_state": {"method": "r²SCAN", "program": "dft", "energy_above_hull_meV_per_atom": 106, "magnetic_order": "antiferromagnetic"}, "notes_on_the_results": {"notes": ["In this calculation it is a metal. The moment on Zr (0.24 μB) counts as induced, and not as a spin. Induced moments are by Hirshfeld's partitioning.", "All of one atom's couplings add up to: Co +111 meV. In such a sum each counts as positive where it favours this order. The model fades them out between 12 and 24 Å, and each sum is of the faded ones, though the chief couplings are given whole. Couplings that aren't listed change these sums markedly. In the model, parallel spins lie 55 meV per spin above this order, with the structure held.", "This order isn't quite stable in the model, but cooling it in UppASD finds nothing that is lower by a thousandth of its energy.", "In one direction its order has next to no stiffness, since its layers or chains are hardly coupled or since couplings cancel, and a lone layer or chain of such spins never quite orders. So the Monte Carlo's figure is only an estimate: the temperature at which the order spreads across the finite sample that was simulated, or across one of its layers. Whether and where the real crystal orders would depend on its anisotropy and on quantum fluctuations, which are left out. Couplings that oppose this order cancel 32% of those that favour it. The Monte Carlo's figure is sensitive to errors in that share.", "The magnons are from linear spin-wave theory without anisotropy. The long waves' speed in the slowest direction couldn't be settled. The higher magnons would be broadened by the electrons' spin flips. The model holds these small moments at a fixed size, so its magnons may be far off.", "The response is on a k-mesh of 648 points, with a smearing of 0.1 eV.", "Moments this small change their size as they turn, which the model leaves out, so the temperatures may be wrong by a factor of two or more.", "A metal's distant couplings converge slowly. In our test on 142 metals of up to 16 atoms, by the force theorem, a k-mesh 1.5 times as fine, with the couplings faded out by 36 Å, changed the mean-field temperature by a median 1%. It changed those stiffnesses and magnon speeds that we would give as values by a median 3%, and one in ten by over 14%, and it reversed the order's stability against small turns in 9 of the metals.", "The remaining notes are on the crystal's structure and ground state.", "The crystal's relaxation began in space group P2_1/m with 4 atoms in the primitive cell, and ended within 0.03 Å of the higher symmetry of space group Cmcm.", "The crystal lies 106 meV per atom above another structure of this formula, a measured one (COD 1524036) in space group Pm-3m."]}, "run_times": {"this_property": ["r²SCAN single point (8 atoms, 120 k-points, spin-polarised, light settings): 11 s on 4 vCPUs (Intel Xeon).", "r²SCAN single point with exchange couplings (8 atoms, 648 k-points, spin-polarised): 14 min on 8 vCPUs (Intel Xeon).", "UppASD, classical Heisenberg Monte Carlo temperature scan with the model's ground state and spin waves (4 spins and 3,500 couplings per cell, supercells of some thousands of spins): 7.9 min on 4 vCPUs (AMD EPYC).", "Together these used 2.4 vCPU-hours."]}}